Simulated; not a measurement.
{"formula": "EuPt2Si2", "space_group": "I4/mmm", "property": "orbital make-up of the electronic states", "method": {"name": "r²SCAN, with Löwdin's projections of the states", "program": "our DFT code", "known_error": "In our tests on 61 crystals, our DFT code and VASP agreed within 0.05 eV on a centre and 1 point on a share nine times in ten, but another choice of orbitals often changes a share by 10 to 60% of itself, and typically moves a centre by 0.1 eV, or by 0.3 for an early metal's d and 0.7 for a metal's p."}, "notes": ["Our DFT code projects the states on free atoms' orbitals, made orthogonal by Löwdin's method, and our own script averages over energy, so counts and shares are approximate.", "A shell's centre is the mean energy of the middle 80% of its filled states, over all its element's atoms, and its marks are the means around their 10% and 90% points. Its count includes its share of the bonds, so a formally empty shell has one too.", "Energies are from the Fermi level, and states are counted down to −12 eV, or −17 for Eu 5d and Si 3p. A shell may have gaps between its marks, so its centre is a mean and needn't be a level. Weight in a distant band can pull a mark far out, and the centre too.", "Densities of states are of both spins, and are converged to about 5%, except beside narrow peaks and in dips. Those at the Fermi level are averaged over about 0.1 eV, so beside a steep edge they take in its tail.", "The rest of the states lies in shells that aren't named, such as most elements' outer s, or in no orbital, as between the atoms. Most metals' empty p shells aren't projected on, so their neighbours' counts and shares take in part of that weight.", "The d shell of Eu is wide enough to take in part of the neighbours' states, so its weight in the filled states and at the Fermi level can be too high.", "These states are calculated without spin–orbit coupling, which would split Eu 4f and Pt 5d.", "The remaining notes are on the crystal's structure and ground state.", "A real form can lie above another if it is made at high pressure or temperature. DFT can also misrank two forms, as r²SCAN puts rutile above anatase, and hcp Co above bcc.", "r²SCAN puts Eu's filled 4f levels too high, which narrows the gap of a compound of divalent Eu or closes it, and its volume can be 5% too small. It also binds trivalent Eu too weakly, by about 0.6 eV for each Eu atom beyond its usual error, in our test against measurement.", "r²SCAN can choose the wrong magnetic order in a metal."], "caution": "The crystal's structure or ground state is in some doubt; see the notes after the results.", "values": {"filled_shells": {"Eu 5d": {"electrons_per_atom": 1.9, "centre_eV": -3.69, "lower_mark_eV": -9.6, "upper_mark_eV": -0.3}, "Eu 4f": {"electrons_per_atom": 6.7, "centre_eV": -0.42, "lower_mark_eV": -0.6, "upper_mark_eV": -0.2}, "Pt 5d": {"electrons_per_atom": 9.0, "centre_eV": -4.21, "lower_mark_eV": -6.4, "upper_mark_eV": -1.9}, "Si 3p": {"electrons_per_atom": 2.8, "centre_eV": -4.18, "lower_mark_eV": -7.2, "upper_mark_eV": -0.8}}, "states_at_the_fermi_level_per_eV_per_atom": 0.67, "mean_states_per_eV_per_atom_in_ranges_from_the_fermi_level": {"−1.5 to 0 eV": 1.36, "−0.3 to 0 eV": 1.42, "0 to 0.3 eV": 0.55, "0 to 1.5 eV": 0.39}, "shares_at_the_fermi_level_percent": {"Eu 4f": 30, "Pt 5d": 26, "Si 3p": 20, "Eu 5d": 16, "the rest": 8}, "states_at_the_fermi_level_per_eV_per_atom_of_its_element": {"Eu 5d": 0.54, "Eu 4f": 1.01, "Pt 5d": 0.44, "Si 3p": 0.33}}, "structure": {"cell": {"a": 4.228, "c": 9.959}, "sites": [["Eu", "2a", 0, 0, 0], ["Pt", "4d", 0, 0.5, 0.25], ["Si", "4e", 0, 0, 0.3768]], "relaxed_in": "r²SCAN", "starting_structure": "a calculated one from the Materials Project"}, "ground_state": {"method": "r²SCAN", "program": "our DFT code", "energy_above_hull_meV_per_atom": 73, "magnetic_order": "antiferromagnetic"}, "notes_on_the_results": {"notes": ["Within 1.5 eV of the Fermi level the density of states, per eV and atom and averaged over about 0.1 eV, is highest (4.40) at −0.45 eV. It stays above half of that from −0.58 to −0.23 eV. Within 1.5 eV of the Fermi level it is lowest (0.24) at the upper end of that range.", "The remaining notes are on the crystal's structure and ground state.", "The crystal lies 73 meV per atom above another structure of this formula, one built by analogy with a form of LaPt₂Si₂, in space group P4/nmm."]}, "run_times": {"this_property": ["Our DFT code, r²SCAN single point with density of states (10 atoms, 324 k-points, 1,792-point k-mesh for the density of states, spin-polarised): 34 s on 16 vCPUs (AMD EPYC)."]}}